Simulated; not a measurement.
{"formula": "Na2HgGeO4", "space_group": "Pmn2_1", "property": "relaxed structure and formation energy", "method": {"name": "r²SCAN", "program": "dft", "known_error": "On oxides and halides in our tests, it missed measured formation enthalpies by 0.07 eV per atom and volumes by 1% on average. Its competing phases and elements may have used any of our builds. Put on one zero, their energies agreed within 0.13 meV per atom in nine of ten, but about one magnetic run in fifty ended in another state."}, "notes": ["A learned potential took the relaxation's first steps, and DFT finished it. No distortion of lower symmetry was looked for, except any that an order of spins or orbitals brings, so the crystal may be unstable against one.", "The values with spin–orbit coupling rest on a further run, with no atom moved. All the others leave it out.", "The hull is built from a list of measured and predicted phases of these elements, in the same method. Most of those were relaxed by a learned potential and then loosely by DFT, which in a few left the potential's cell as it was.", "A label such as O1 counts that element's sites, in the structure's order.", "Our list of phases has no other structure of this formula, so none was compared.", "The gap in r²SCAN is typically 20 to 30% too narrow, by our tests."], "structure": {"cell": {"a": 6.786, "b": 6.206, "c": 5.599}, "sites": [["Na", "4b", 0.246, 0.1655, 0], ["Hg", "2a", 0, 0.3463, 0.4999], ["Ge", "2a", 0, 0.6656, 0.0078], ["O", "2a", 0, 0.3974, 0.9067], ["O", "2a", 0, 0.6726, 0.3211], ["O", "4b", 0.2093, 0.8097, 0.9052]], "relaxed_in": "r²SCAN", "before_relaxation": {"source": "a calculated one from the Alexandria database", "space_group": "Pmn2_1", "cell": {"a": 6.874, "b": 6.305, "c": 5.707}, "sites": [["Na", "4b", 0.246, 0.167, 0], ["Hg", "2a", 0, 0.3495, 0.4991], ["Ge", "2a", 0, 0.667, 0.0061], ["O", "2a", 0, 0.3996, 0.9047], ["O", "2a", 0, 0.674, 0.3174], ["O", "4b", 0.2091, 0.8115, 0.9043]]}}, "values": {"formation_energy_eV_per_atom": -1.527, "energy_above_hull_meV_per_atom": 35, "cohesive_energy_eV_per_atom": 3.76, "band_gap_eV": 1.78, "gap_is_direct": true, "least_direct_gap_eV": 1.78, "density_g_per_cm3": 5.4, "volume_Å3_per_atom": 14.74, "magnetic_order": "none", "formation_energy_with_spin_orbit_eV_per_atom": -1.525, "band_gap_with_spin_orbit_eV": 1.73, "least_direct_gap_with_spin_orbit_eV": 1.76, "dimensions_of_bonding": 3, "is_polar": true, "nearest_neighbours_Å": {"Ge–O": 1.75, "Na–O": 2.23, "Hg–O": 2.26}, "neighbours": {"Na": "4 O at 2.23 to 2.29 Å [NaO₄ tetrahedron, angles 100 to 119°]", "Hg": "4 O (3 at 2.26 and 1 at 2.30 Å) [HgO₄ tetrahedron, angles 106 to 122°]", "Ge": "4 O (1 at 1.75, 1 at 1.76 and 2 at 1.77 Å) [GeO₄ tetrahedron]", "O1": "1 Ge at 1.76 Å, 2 Na at 2.27 Å and 1 Hg at 2.30 Å", "O2": "1 Ge at 1.75 Å, 2 Na at 2.23 Å and 1 Hg at 2.26 Å", "O3": "1 Ge at 1.77 Å, 1 Hg at 2.26 Å and 2 Na at 2.28 and 2.29 Å"}, "shortest_distances_of_other_pairs_Å": {"Na–Na": 3.34, "Hg–Ge": 3.39, "Na–Ge": 3.42, "Na–Hg": 3.45}, "lowest_mixture_of_other_formulas": [{"formula": "Na2GeO3", "space_group": "Cmc2_1", "share_of_atoms": 0.75, "formation_energy_eV_per_atom": -1.948, "structure_is_from": "the Materials Project"}, {"formula": "HgO", "space_group": "Pnma", "share_of_atoms": 0.25, "formation_energy_eV_per_atom": -0.403, "structure_is_from": "the Materials Project"}], "energy_above_that_mixture_meV_per_atom": 35}, "notes_on_the_results": {"notes": ["Through its 4 O, Na shares corners with 4 Na (Na–O–Na 95 to 101°), 4 Hg and 4 Ge. Through its 4 O, Hg shares corners with 8 Na and 4 Ge. Through its 4 O, Ge shares corners with 8 Na and 4 Hg.", "The formation energy is relative to bcc Na, solid Hg, diamond Ge and O₂ molecules.", "No moments survive from a start with parallel spins.", "The band gap is direct, at Γ. The valence bands are as high at the zone-boundary point k = (0.5, 0, 0.5), to within 0.01 eV. Here k is in the reciprocal axes of the conventional cell."]}, "run_times": {"relaxation_and_ground_state": ["The learned potential PET-MAD, first guess at the structure, which DFT may not use (16 atoms): 17 s on 4 vCPUs (AMD EPYC).", "r²SCAN single point, 3 runs (16 atoms): from 11 s (36 k-points) to 35 s (160 k-points) on 4 vCPUs (Intel Xeon), summing to 61 s.", "r²SCAN relaxation (16 atoms, 48 k-points, 5 steps): 29 s on 4 vCPUs (Intel Xeon).", "r²SCAN single point with band energies (16 atoms, 48 k-points, bands at 72 k-points): 19 s on 16 vCPUs (Intel Xeon).", "r²SCAN single point with band energies (16 atoms, 48 k-points, bands at 18 k-points): 23 s on 4 vCPUs (Intel Xeon).", "r²SCAN+SOC single point with band energies (16 atoms, 36 k-points, bands at 14 k-points): 14 s on 16 vCPUs (AMD EPYC).", "Together these used 17 vCPU-minutes."]}}